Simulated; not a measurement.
{"formula": "Ca2Rh3CuAs4", "space_group": "P-4m2", "property": "optical response and colour of a metal", "method": {"name": "r²SCAN", "program": "dft", "known_error": "In our tests on 21 metals, its reflectance near 633 nm missed the measured one by 4 percentage points in the median, but by 19 to 28 in copper, TiN and AuAl₂, and in an earlier test by 38 in VN."}, "notes": ["The spectrum is that of independent particles, without local fields or spin–orbit coupling. The free electrons' damping isn't calculated, but taken as 0.1 eV. The transitions between bands are smeared by 0.1 eV, and their lifetimes, which would smooth peaks and dips, are left out.", "A reflectance is a flat surface's at normal incidence, and the colour is that of its mirror reflection in daylight. They and ε are means over polarisations. The film is free-standing and has that mean ε, and the sunlight is AM1.5G. The sphere is far smaller than the wavelength, and a value for a range is a mean over photon energy.", "The lowest plasmon is taken as the first energy at which ε₁ rises through zero with an ε₂ under 2, or under 5 if that zero is sharp. The strongest peak of energy loss can lie far higher. Over 8 eV ε₁ often grazes zero, so the plasmon can be many eV wide, and another zero could have counted. Its energy hasn't been tested against measurement."], "values": {"unscreened_plasma_energy_of_free_electrons_eV": 4.32, "least_unscreened_plasma_energy_over_polarisations_eV": 2.94, "polarisation_of_plasmon_and_onset": "across c", "lowest_plasmon_eV": 17.32, "interband_onset_eV": null, "reflectance_percent": {"450 nm": 34, "550 nm": 46, "633 nm": 55, "650 nm": 58}, "permittivity_at_633_nm": {"ε1": -5.5, "ε2": 8.9}, "interband_ε2": {"0.5 eV": 72, "0.75 eV": 42, "1 eV": 27, "1.25 eV": 20, "1.5 eV": 17, "2 eV": 8.4, "3 eV": 6.4, "5 eV": 7.3}, "plasmonic_quality_−ε1/ε2_at_633_nm": 0.62, "colour_CIELAB": {"L*": 74, "a*": 3, "b*": 14, "C*": 14}, "sunlight_absorbed_by_an_opaque_piece_percent": 41, "daylight_through_a_10_nm_film_percent": 46, "width_of_hyperbolic_range_eV": 0.0, "absorption_of_a_small_sphere_in_water_um2_per_um3": {"400 to 700 nm": 29, "700 to 1350 nm": 6.5}, "mean_interband_ε2_from_800_to_2500_nm": 32}, "structure": {"cell": {"a": 4.295, "c": 9.769}, "sites": [["Ca", "2g", 0, 0.5, 0.252], ["Rh", "1a", 0, 0, 0], ["Rh", "2g", 0, 0.5, 0.6181], ["Cu", "1b", 0.5, 0.5, 0], ["As", "1c", 0.5, 0.5, 0.5], ["As", "1d", 0, 0, 0.5], ["As", "2g", 0, 0.5, 0.868]], "relaxed_in": "r²SCAN", "starting_structure": "a calculated one from the Alexandria database"}, "ground_state": {"method": "r²SCAN", "program": "dft", "energy_above_hull_meV_per_atom": 106, "magnetic_order": "none"}, "notes_on_the_results": {"notes": ["The free electrons' plasma energy is 4.32 eV (4.9 across c and 2.9 along c). The plasmon is given for light polarised across c, where the crystal conducts best. That polarisation's ε₁ first rises through zero at 2.49 eV, but with an ε₂ of 7.1 that is too damped to count as a plasmon. The lowest zero that is sharp, or has little loss, is the plasmon at 17.32 eV.", "Up to 8 eV, the mean ε₂ of the transitions between bands has a local peak of 8.2 at 6.1 eV. For light polarised across c, the ε₂ of the transitions between bands is already over 1 at 0.3 eV, the lowest energy that is looked at, so no onset is given. A clear window, in which it stays under 1 just above the plasmon, is looked for only where the plasmon lies under 5 eV.", "At 633 nm, by axis, ε is −3.4 + 8.0i across c and −9.7 + 11i along c. Depending on the polarisation, it reflects 50% across c and 67% along c, a contrast of 17 points.", "Between 0.5 and 5 eV, a small sphere of it in water absorbs with its most prominent peak at 2.76 eV, where its cross-section for each volume is 34 μm² per μm³ and ε is −1.6 + 5.8i for the polarisation that absorbs most. By 5 eV that cross-section has risen further, to 46. The sphere's plasmon needs ε₁ near −3.5 and a small ε₂.", "From 6.27 eV to 7.72 eV, ε₁ is negative for one polarisation and positive for another, and that is the widest of several such stretches. But to count as hyperbolic it has to be larger in size than ε₂ in both, and no such range is 0.05 eV wide. Within that stretch it comes nearest at 7.32 eV, where ε is −0.91 + 6.5i across c and 1.6 + 7.0i along c."]}, "run_times": {"this_property": ["r²SCAN single point with independent-particle optics (10 atoms, 300 k-points, 75-point k-mesh for the optics, 157 bands, k·p interpolation between the k-points): 82 s on 4 vCPUs (AMD EPYC)."]}}